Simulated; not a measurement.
{"formula": "Y4RhAl12", "space_group": "Im-3m", "property": "optical response and colour of a metal", "method": {"name": "r²SCAN", "program": "dft", "known_error": "In our tests on 21 metals, its reflectance near 633 nm missed the measured one by 4 percentage points in the median, but by 19 to 28 in copper, TiN and AuAl₂, and in an earlier test by 38 in VN."}, "notes": ["The spectrum is that of independent particles, without local fields or spin–orbit coupling. The free electrons' damping isn't calculated, but taken as 0.1 eV. The transitions between bands are smeared by 0.1 eV, and their lifetimes, which would smooth peaks and dips, are left out.", "A reflectance is a flat surface's at normal incidence, and the colour is that of its mirror reflection in daylight. They and ε are means over polarisations. The film is free-standing and has that mean ε, and the sunlight is AM1.5G. The sphere is far smaller than the wavelength, and a value for a range is a mean over photon energy.", "The lowest plasmon is taken as the first energy at which ε₁ rises through zero with an ε₂ under 2, or under 5 if that zero is sharp. The strongest peak of energy loss can lie far higher. Over 8 eV ε₁ often grazes zero, so the plasmon can be many eV wide, and another zero could have counted. Its energy hasn't been tested against measurement."], "values": {"unscreened_plasma_energy_of_free_electrons_eV": 3.47, "lowest_plasmon_eV": 15.13, "interband_onset_eV": null, "reflectance_percent": {"450 nm": 57, "550 nm": 57, "633 nm": 54, "650 nm": 54}, "permittivity_at_633_nm": {"ε1": 3.3, "ε2": 24}, "interband_ε2": {"0.5 eV": 74, "0.75 eV": 48, "1 eV": 43, "1.25 eV": 35, "1.5 eV": 27, "2 eV": 24, "3 eV": 16, "5 eV": 9.2}, "colour_CIELAB": {"L*": 80, "a*": -1, "b*": -1, "C*": 1}, "sunlight_absorbed_by_an_opaque_piece_percent": 40, "daylight_through_a_10_nm_film_percent": 18, "absorption_of_a_small_sphere_in_water_um2_per_um3": {"400 to 700 nm": 12, "700 to 1350 nm": 4.8}, "mean_interband_ε2_from_800_to_2500_nm": 42}, "structure": {"cell": {"a": 8.605}, "sites": [["Y", "8c", 0.25, 0.25, 0.25], ["Rh", "2a", 0, 0, 0], ["Al", "12d", 0.25, 0, 0.5], ["Al", "12e", 0.2862, 0, 0]], "relaxed_in": "r²SCAN", "starting_structure": "a calculated one from the Alexandria database"}, "ground_state": {"method": "r²SCAN", "program": "dft", "energy_above_hull_meV_per_atom": 21, "magnetic_order": "none"}, "notes_on_the_results": {"notes": ["The mean ε₁ first rises through zero at 0.84 eV, but with an ε₂ of 46 that is too damped to count as a plasmon. The lowest zero that is sharp, or has little loss, is the plasmon at 15.13 eV.", "The mean ε₂ of the transitions between bands is already over 1 at 0.3 eV, the lowest energy that is looked at, so no onset is given. A clear window, in which it stays under 1 just above the plasmon, is looked for only where the plasmon lies under 5 eV.", "The absorption of a small sphere of it in water has no strong, clear peak between 0.5 and 5 eV, but rises to 58 μm² per μm³ by 5 eV. The sphere's plasmon needs ε₁ near −3.5 and a small ε₂."]}, "run_times": {"this_property": ["r²SCAN single point with independent-particle optics (17 atoms, 6×6×6 k-mesh, 167 bands, k·p interpolation between the k-points): 73 s on 4 vCPUs (AMD EPYC)."]}}